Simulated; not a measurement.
{"formula": "BaPdPtSb2", "space_group": "I4/mmm", "property": "plasma frequency and Fermi velocity", "method": {"name": "r²SCAN+rVV10", "program": "The DFT code and BoltzTraP2 26.3.1", "known_error": "In our tests on 28 metals, its plasma frequencies missed the measured ones by 13% in the median and were mostly too high, most of all in the magnets Fe and FeSn, at 1.7 and 2.6 times the measured."}, "notes": ["BoltzTraP2 interpolated the bands from 1470 irreducible k-points. The sums over the Fermi surface are at 300 K, without spin–orbit coupling. The plasma frequency is Drude's, unscreened. All electrons are taken to have one mean free path λ, which isn't calculated. Correlations that make electrons heavier are left out."], "structure": {"cell": {"a": 4.718, "c": 21.84}, "sites": [["Ba", "4e", 0, 0, 0.1216], ["Pd", "4c", 0, 0.5, 0], ["Pt", "4e", 0, 0, 0.3081], ["Sb", "4d", 0, 0.5, 0.25], ["Sb", "4e", 0, 0, 0.4314]], "relaxed_in": "r²SCAN+rVV10", "starting_structure": "a calculated one, made by putting other elements into a structure from the Materials Project or the Crystallography Open Database and relaxing it with the learned potential PET-OMat"}, "values": {"plasma_frequency_eV": 3.72, "rms_fermi_velocity_1e5_m_per_s": 5.99, "resistivity_times_mean_free_path_1e-16_ohm_m2": 23.1, "lowest_plasma_frequency_eV": 2.46, "highest_plasma_frequency_eV": 4.21, "resistivity_times_mean_free_path_along_best_axis_1e-16_ohm_m2": 18.2, "resistivity_times_mean_free_path_along_worst_axis_1e-16_ohm_m2": 51.2}, "ground_state": {"method": "r²SCAN+rVV10", "program": "dft", "energy_above_hull_meV_per_atom": 11, "magnetic_order": "none"}, "notes_on_the_results": {"notes": ["The plasma frequency is 4.21 eV in the ab plane and 2.46 along c, with a root mean square of 3.72. On their own k-mesh, these sums have 0.36 states per eV and atom at the Fermi level.", "The resistivity times λ is 18.2 × 10⁻¹⁶ Ω m² in the ab plane and 51.2 along c, with a harmonic mean of 23.1."]}, "run_times": {"this_property": ["r²SCAN+rVV10 single point with band energies, 10 runs (10 atoms, 243 k-points): from 7 s (bands at 46 k-points) to 29 s (bands at 320 k-points) on 16 vCPUs (AMD EPYC), summing to 3.3 min.", "BoltzTraP2, band interpolation and Boltzmann transport, 5 runs (10 atoms, 5 bands): from 5 s (46 irreducible k-points) to 18 s (1,470 irreducible k-points) on 4 vCPUs, summing to 54 s.", "Together these used 57 vCPU-minutes."]}}